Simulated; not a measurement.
{"property": "capture of carriers at a defect's level", "host": "silicon", "formula": "Si", "space_group": "Fd-3m", "defect": "an interstitial Re", "symbol": "Re_i", "level": "(+1/0)", "series": ["Capture at the levels of Re_i in silicon", "Capture at the (+1/0) level of Re_i in silicon, alone and with a neighbouring defect", "Capture at the (+1/0) level of interstitials in silicon", "Capture at the (+1/0) level of interstitial Re, in several hosts"], "method": "Every value is calculated by DFT, and not measured, in our plane-wave PAW DFT code. Each is under its method's name: the screened hybrid HSE06; DD-r²SCAN, which is r²SCAN with a share of 1/ε∞ = 0.089 of unscreened exact exchange; the middle-range hybrid HISS; or plain r²SCAN, whose gap is too narrow. The cell has 216 sites, on r²SCAN's lattice, with a shifted 2×2×2 k-mesh and smooth cutoffs centred on 330 eV (HSE06 and HISS) and 420 eV (DD-r²SCAN and r²SCAN). Each charge's start came from a search of many sites, shapes and spins in r²SCAN and HSE06. HSE06 relaxed those starts. To find two states that a downhill path joins, one charge's structure is then given the other charge and relaxed. Each method relaxed both states at those spins, and followed each along the line through the minima, with closed shells kept unpolarised. Lower electronic states were searched for at both minima's structures, and not at the other points. The points take a looser SCF tolerance than the default, which moved a test's energy by under 0.2 meV. Where the carrier leaves its orbital on the defect, the difference of the two curves is extended as a straight line. Levels have Kumagai and Oba's correction (Phys. Rev. B 89, 195205), and count from that method's own band edges. Cross-sections follow Alkauskas, Yan and Van de Walle (Phys. Rev. B 90, 075202), on each method's anharmonic curves. All take HSE06's electron–phonon coupling with the bands within 26 meV of the edge, uncorrected for the cell's charge, and a point charge's Sommerfeld factor at HSE06's harmonic mean mass. That analysis is by our own code. There is no spin–orbit coupling, dispersion term, vibrational entropy or narrowing of the gap by vibrations.", "lab_check": {"result": "This kind missed most of the marks that were set before it was compared with measurements. Only its levels passed. The figures are HSE06's, mostly for Si, Ge and GaN, and no gate oxide or silicon nitride was checked.", "levels": "Passed in HSE06 and DD-r²SCAN, and missed in the other two. 55 of 57 were found, and missed by 0.13 eV on average (10% of the gap), and by up to 0.67. DD-r²SCAN's missed by 0.13, HISS's by 0.18 and r²SCAN's by 0.28. Differences within a host missed by 0.14 eV, which is 90% of their mean size, though those over 0.2 eV had the right sign in 93% of pairs. The only three in oxides (Ga₂O₃ and ZnO) were all about 0.4 eV too shallow (34 to 71% of their depth). HSE06's gaps of GaN and AlN are 8% too narrow, and the other hybrids' 5 to 16% too wide. Oxides' gaps may be further off.", "relaxation_energies": "Missed. 20 were too large by 0.17 eV on average (53% of the measured mean), as an offset and not a factor, and the other hybrids' were larger still. In GaN about 0.07 eV of that comes from how the measured ones are defined. Changes within a host were good to 28%, and those over 0.1 eV had the right sign in 96% of pairs. Ten phonon energies were 37% too low, largely as they leave out the ions beyond the cell.", "light": "Missed. All 16 energies were too low, by 0.45 eV on average (17%; DD-r²SCAN's missed by 12% and HISS's by 11%) and by up to 1.3 in ZnO, though changes over 0.2 eV within a host all had the right sign. Ten widths in GaN were within 11% on average, but their order was unreliable.", "cross_sections": "Missed badly. 30 of 44 got a value. The 16 that release under three times their relaxation energy were off by a median factor of 10, and by up to 10⁵. The other 14 were off by a median factor of about 6,000, and by up to 10¹⁰ or more, nearly all too low, as were all 7 at attractive centres.", "barriers": "Missed. The cross-sections' own had a value for only 11, which missed by 0.02 eV on average, or as much as their size. Of the 16 classical barriers on the curves, 8 were under 0.1 eV, and the rest were 0.12 to 2.3 eV. So a high barrier or a small cross-section here doesn't show that the real capture is slow."}, "known_error": "A random sample, of 69 levels of 25 defects, was repeated in HSE06 in a cell about twice as large, at one k-point. In gaps over 2 eV the levels moved by 0.3% of the gap on average, the relaxation energies by 1.5% of their mean and the barriers by 5% of theirs. In narrower gaps those were 1.3%, 7% and 27%, the last mostly in a few cases. Cross-sections typically moved under twofold, but at worst by over 10⁵ (in Ge). By the later, fuller set of those repeats, about one in nine distances between the minima, and one in seven Huang–Rhys factors, moved by 10% or more. Searching 26 crossings in all coordinates changed their barriers by about 20% of their mean, and lowered 5 by over 0.1 eV. In a small cell, VASP's HSE06 repeated 172 sums of the two relaxation energies to 0.3% of their mean in the wider gaps, and to 0.5% in the narrower. In one more it ended in another electronic state, and was 55% higher. A barrier that rests on an extended curve is rough. Searching 47 defects again, with three times the random moves, found a state that was over 0.1 eV lower at 5 of their 154 stable charges (3%), all in oxides.", "definitions": "Q is the mass-weighted distance along the straight line from the higher charge's minimum (x = 0) to the lower's (x = 1). A charge's relaxation energy is its energy at the other's structure above its own minimum. Its phonon energy is from the cell's curvature along Q about that minimum, and its Huang–Rhys factor counts the phonons in its relaxation. A barrier on the curves is the least classical energy at which the two states meet, with the carrier at its band's edge. Tunnelling or a crossing off the line can make a real activation energy far lower, and a repulsive centre's field adds to it. Marcus's is (released − λ)²/4λ, for the mean relaxation energy λ, where the two are within twofold. A capture is inverted if it releases more than the final charge's relaxation energy. Light's energies are vertical ones, between the level and that band's edge. They're given where they lie in the gap and both charges keep the carrier on the defect, and don't show that it glows. A width is at half height, for a Gaussian. It takes one vibration along the line for all those in the cell, and so is narrower than they would give wherever soft and stiff ones both take part. A cross-section is for direct capture by many phonons alone, into one final structure, and is the coefficient over √(3kT/m), with the density-of-states mass. It leaves out capture through excited or hydrogen-like states, other vibrations, Auger capture and light, so a real one can be far larger. The carrier is taken to be in its band, though many oxides trap holes by themselves. A host's atom between the sites, with an empty site beside it, has sometimes just swung aside by about 1 Å, with its bonds whole. A small v is a vacancy.", "band_gap_eV": {"HSE06": 1.14, "DD-r²SCAN": 1.15, "HISS": 1.42, "r²SCAN": 0.77}, "level_above_valence_band_eV": {"HSE06": 0.77, "DD-r²SCAN": 0.71, "HISS": 1.01, "r²SCAN": 0.49}, "distance_between_the_minima_u½Å": {"HSE06": 0.45, "DD-r²SCAN": 0.45, "HISS": 0.42, "r²SCAN": 0.45}, "longest_move_of_an_atom_Å": {"HSE06": 0.02, "DD-r²SCAN": 0.02, "HISS": 0.02, "r²SCAN": 0.03}, "states": [{"charge": 1, "net_spin_μB": 0, "structure_in_HSE06": "One Re lies between the sites, with 10 Si at 2.44 to 2.74 Å.", "relaxation_energy_eV": {"HSE06": 0.02, "DD-r²SCAN": 0.02, "HISS": 0.02, "r²SCAN": 0.02}, "phonon_energy_meV": {"HSE06": 30, "DD-r²SCAN": 30, "HISS": 32, "r²SCAN": 29}, "Huang_Rhys_factor": {"HSE06": 0.72, "DD-r²SCAN": 0.73, "HISS": 0.69, "r²SCAN": 0.71}}, {"charge": 0, "net_spin_μB": 1, "structure_in_HSE06": "One Re lies between the sites, with 10 Si at 2.45 to 2.73 Å.", "relaxation_energy_eV": {"HSE06": 0.02, "DD-r²SCAN": 0.02, "HISS": 0.02, "r²SCAN": 0.02}, "phonon_energy_meV": {"HSE06": 30, "DD-r²SCAN": 30, "HISS": 32, "r²SCAN": 29}, "Huang_Rhys_factor": {"HSE06": 0.71, "DD-r²SCAN": 0.72, "HISS": 0.67, "r²SCAN": 0.69}}], "electron_capture": {"reaction": "Re_i(+1) + e⁻ → Re_i(0)", "centre": "attractive", "energy_released_eV": {"HSE06": 0.36, "DD-r²SCAN": 0.44, "HISS": 0.41, "r²SCAN": 0.28}, "barrier_rests_on_an_extended_curve_in": "HSE06, DD-r²SCAN, HISS and r²SCAN", "barrier_on_the_curves_eV": {"HSE06": 1.4, "DD-r²SCAN": 2.41, "HISS": 1.88, "r²SCAN": 0.86}, "Marcus's_barrier_eV": {"HSE06": 1.37, "DD-r²SCAN": 1.95, "HISS": 1.74, "r²SCAN": 0.83}, "emitted_light_eV": {"HSE06": 0.34, "DD-r²SCAN": 0.41, "HISS": 0.39, "r²SCAN": 0.26}, "its_width_at_0_K_eV": {"HSE06": 0.06, "DD-r²SCAN": 0.06, "HISS": 0.06, "r²SCAN": 0.06}, "absorbed_light_that_frees_the_carrier_eV": {"HSE06": 0.39, "DD-r²SCAN": 0.46, "HISS": 0.43, "r²SCAN": 0.3}, "doubts_on_the_cross_section": "In HSE06 the capture releases over three times its relaxation energy, where one vibration gives far too little, and other routes usually take over. An attractive centre often captures much faster through its hydrogen-like states.", "direct_multiphonon_cross_section_at_300_K_cm²": {"HSE06": 3.4e-22, "DD-r²SCAN": "under 1e-24", "HISS": 1.5e-23, "r²SCAN": 8.7e-20}, "in_HSE06": {"coupling_eV_per_u½Å": 0.0071, "coupling_taken_at": "Re_i(0)", "Sommerfeld_factor_at_300_K": 7.4, "coefficient_at_300_K_cm³_per_s": 7e-15, "cross_section_cm²": {"150 K": 4.7e-23, "450 K": 2.3e-21}, "its_activation_energy_near_300_K_eV": 0.11}}, "hole_capture": {"reaction": "Re_i(0) + h⁺ → Re_i(+1)", "centre": "neutral", "energy_released_eV": {"HSE06": 0.77, "DD-r²SCAN": 0.71, "HISS": 1.01, "r²SCAN": 0.49}, "barrier_on_the_curves_eV": {"HSE06": "over 2.5", "DD-r²SCAN": "over 2.5", "HISS": "over 2.5", "r²SCAN": 2.27}, "Marcus's_barrier_eV": {"HSE06": "over 2.5", "DD-r²SCAN": "over 2.5", "HISS": "over 2.5", "r²SCAN": "over 2.5"}, "emitted_light_eV": {"HSE06": 0.75, "DD-r²SCAN": 0.69, "HISS": 0.99, "r²SCAN": 0.47}, "its_width_at_0_K_eV": {"HSE06": 0.06, "DD-r²SCAN": 0.06, "HISS": 0.06, "r²SCAN": 0.06}, "absorbed_light_that_frees_the_carrier_eV": {"HSE06": 0.8, "DD-r²SCAN": 0.73, "HISS": 1.03, "r²SCAN": 0.51}, "doubts_on_the_cross_section": "In HSE06 the capture releases over three times its relaxation energy, where one vibration gives far too little, and other routes usually take over.", "direct_multiphonon_cross_section_at_300_K_cm²": {"HSE06": "under 1e-24", "DD-r²SCAN": "under 1e-24", "HISS": "under 1e-24", "r²SCAN": "under 1e-24"}, "in_HSE06": {"coupling_eV_per_u½Å": 0.0017, "coupling_taken_at": "Re_i(0)", "Sommerfeld_factor_at_300_K": 1.0}}, "agreement_between_methods": {"the_level_lies": {"in the gap's upper half": "HSE06, DD-r²SCAN, HISS and r²SCAN"}, "the_lower_barrier_on_the_curves_is": {"the electron's": "HSE06, DD-r²SCAN, HISS and r²SCAN"}, "the_electron's_capture_is": {"inverted": "HSE06, DD-r²SCAN, HISS and r²SCAN"}, "the_hole's_capture_is": {"inverted": "HSE06, DD-r²SCAN, HISS and r²SCAN"}, "range_of_λ_among_the_hybrids_as_percent_of_its_mean": 2}, "atoms_in_HSE06": {"orbital_that_takes_the_carrier": "By Löwdin's projections at x = 0.5 and one k-point, which can make like atoms differ, it has 32% on Re1 (mostly d), 10% on Si3 (mostly p), 9% on Si2 (mostly p), 9% on Si1 (mostly p) and 9% on Si4 (mostly p), and 8% on the half of the atoms that is furthest from the defect.", "bonds_and_near_distances_that_change_most_Å_from_+1_to_0": ["Si7–Re1 2.736 → 2.717", "Si5–Re1 2.736 → 2.717", "Si9–Re1 2.736 → 2.718", "Si10–Re1 2.736 → 2.718", "Si11–Si1 2.339 → 2.325", "Si12–Si4 2.338 → 2.325"], "columns": "atom | place at x = 0, in Å from the defect's middle | move to x = 1, in Å | moments at x = 0 and 1, in μB", "nearest_atoms": ["Re1 | 0.00 0.00 0.00 | 0.00 0.00 0.00 | 0.00 0.37", "Si1 | -1.41 -1.41 -1.41 | -0.01 0.00 0.00 | 0.00 0.07", "Si2 | 1.41 -1.41 1.41 | 0.01 0.00 0.00 | 0.00 0.07", "Si3 | 1.41 1.41 -1.41 | 0.01 0.00 0.00 | 0.00 0.07", "Si4 | -1.41 1.41 1.41 | -0.01 0.00 0.00 | 0.00 0.07", "Si5 | 0.00 -2.74 0.00 | 0.00 0.02 0.00 | 0.00 0.02", "Si6 | 2.74 0.00 0.00 | -0.01 0.00 0.00 | 0.00 0.01", "Si7 | 0.00 2.74 0.00 | 0.00 -0.02 0.00 | 0.00 0.02", "Si8 | -2.74 0.00 0.00 | 0.01 0.00 0.00 | 0.00 0.01", "Si9 | 0.00 0.00 2.74 | 0.00 0.00 -0.02 | 0.00 0.02", "Si10 | 0.00 0.00 -2.74 | 0.00 0.00 0.02 | 0.00 0.02", "Si11 | -2.76 -2.76 -2.76 | 0.00 0.00 0.00 | 0.00 0.01", "Si12 | -2.76 2.76 2.76 | 0.00 -0.01 0.00 | 0.00 0.01"]}, "curves_in_HSE06": {"columns": "x | Q in u½Å | the cell's energy in eV above its own minimum, of Re_i(+1) | of Re_i(0). Brackets mark a point that the curve leaves out, as one charge's electrons are changing their state there or before it, and a dash one that wasn't obtained.", "points": ["-11.13 | -4.99 | 2.594 | –", "-8.12 | -3.64 | 1.395 | –", "-5.28 | -2.37 | 0.596 | –", "-2.53 | -1.13 | 0.138 | (0.241)", "0.00 | 0.00 | 0.000 | 0.021", "0.50 | 0.22 | 0.005 | 0.005", "1.00 | 0.45 | 0.022 | 0.000", "3.57 | 1.60 | 0.280 | 0.142", "6.26 | 2.81 | 0.871 | 0.605", "8.98 | 4.02 | 1.804 | 1.405", "11.79 | 5.28 | 3.142 | 2.606"]}, "host_crystal": {"primitive_cell_Å": ["0.0000 2.7221 -2.7221", "-2.7221 -2.7221 0.0000", "0.0000 2.7221 2.7221"], "supercell_matrix": [[-3, -6, -3], [-3, 0, 3], [-3, 0, -3]], "nearest_image_Å": 16.3, "means_over_directions_in_HSE06": {"optical_permittivity": 11.22, "static_permittivity": 11.2}, "masses_of_one_band_and_valley_in_HSE06": {"electron": {"density_of_states": 0.32, "harmonic_mean": 0.26}, "hole": {"density_of_states": 0.57, "harmonic_mean": 0.22}}}, "run_times": ["HSE06 relaxation and search for lower electronic states in our DFT code, 3 runs (217 atoms): 29 to 51 s each on one H200.", "HSE06 in our DFT code: both charges' relaxations, the points of both curves, and the searches for lower electronic states (217 atoms): 702 s on one H200.", "HSE06 relaxation of the perfect supercell, and band edges in the primitive cell, in our DFT code (216 atoms): 14 s on one H100.", "HSE06 electron–phonon couplings with the band edges in our DFT code (217 atoms): 234 s on one H200.", "DD-r²SCAN in our DFT code: both charges' relaxations, the points of both curves, and the searches for lower electronic states (217 atoms): 527 s on one H200.", "DD-r²SCAN relaxation of the perfect supercell, and band edges in the primitive cell, in our DFT code (216 atoms): 18 s on one H100.", "HISS in our DFT code: both charges' relaxations, the points of both curves, and the searches for lower electronic states (217 atoms): 430 s on one H200.", "HISS relaxation of the perfect supercell, and band edges in the primitive cell, in our DFT code (216 atoms): 37 s on one H200.", "r²SCAN in our DFT code: both charges' relaxations, the points of both curves, and the searches for lower electronic states (217 atoms): 3,350 s on 32 vCPUs (AMD EPYC).", "r²SCAN relaxation of the perfect supercell, and band edges in the primitive cell, in our DFT code (216 atoms): 38 s on 32 vCPUs (AMD EPYC)."]}